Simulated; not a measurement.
{"formula": "RbNaSiF6", "space_group": "P312", "property": "Bader charges", "method": {"name": "r²SCAN, with Bader's analysis of the density", "program": "our DFT code", "known_error": "In our tests on over 100 crystals, our DFT code's and VASP's mean charges of an element differed by 0.01 e in the median, and by about 0.3 e at most, in perchlorates, where our DFT code's match a calculation with all the electrons."}, "notes": ["A Bader charge is not an oxidation state: in a salt it's usually smaller, and in an alloy it also counts how the atoms share the space.", "Our own script averages the atoms' charges, and gives any maximum of the density on a bond between two like atoms of a non-metal or metalloid to those atoms.", "The remaining notes are on the crystal's structure and ground state.", "The gap of a halide in r²SCAN is typically 25 to 35% too narrow, by our tests."], "structure": {"cell": {"a": 5.483, "c": 5.667}, "sites": [["Rb", "1a", 0, 0, 0], ["Na", "1d", "1/3", "2/3", 0.5], ["Si", "1f", "2/3", "1/3", 0.5], ["F", "6l", 0.4169, 0.0764, 0.6724]], "relaxed_in": "r²SCAN", "starting_structure": "a calculated one from the Alexandria database"}, "values": {"mean_charges_e": {"Rb": 0.94, "Na": 0.91, "Si": 3.41, "F": -0.88}, "mean_basin_volumes_Å3": {"Rb": 27.3, "Na": 8.3, "Si": 2.3, "F": 16.1}}, "ground_state": {"method": "r²SCAN", "program": "our DFT code", "energy_above_hull_meV_per_atom": 27, "magnetic_order": "none"}, "notes_on_the_results": {"notes": ["The basins leave out 9% of the cell, where the density is under 0.001 electrons per bohr³."]}, "run_times": {"this_property": ["Our DFT code, r²SCAN single point with Bader charges (9 atoms, 7×7×7 k-mesh): 15 s on 4 vCPUs (AMD EPYC)."]}}